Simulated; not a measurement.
{"formula": "MgCo4O8", "space_group": "C2/m", "property": "orbital make-up of the electronic states", "method": {"name": "r²SCAN+U (U = 2.3 eV on Co), with Löwdin's projections of the states", "program": "our DFT code", "known_error": "In our tests on eleven compounds of Cr to Ni, VASP's U, which acts on other orbitals than our DFT code's, gave the d states 1 to 9 points more of the valence edge, in one made the lowest empty state another band's, and moved the d states' centre up by up to 0.4 eV and the anion's p down by up to 0.6 in the five where those were compared, while another choice of orbitals often changes a share by 10 to 60% of itself."}, "notes": ["Our DFT code projects the states on free atoms' orbitals, made orthogonal by Löwdin's method, and our own script averages over energy, so counts and shares are approximate.", "A shell's centre is the mean energy of the middle 80% of its filled states, over all its element's atoms, and its marks are the means around their 10% and 90% points. Its count includes its share of the bonds, so a formally empty shell has one too.", "What a shell has below the lowest energy that is counted, as in the 2s bands of N, O and F, is left out, so its count can be short.", "Energies are from the valence-band top, and states are counted down to −12 eV. A shell may have gaps between its marks, so its centre is a mean and needn't be a level. Weight in a distant band can pull a mark far out, and the centre too.", "The U lowers the filled states of the shell that it acts on and raises the empty ones, so these figures depend on its size.", "The shares of the highest filled and the lowest empty state are means over any states that are degenerate with them. Those within 0.3 eV can differ, since a flatter band nearby can outweigh that state.", "The rest of the states lies in shells that aren't named, such as most elements' outer s, or in no orbital, as between the atoms. Most metals' empty p shells aren't projected on, so their neighbours' counts and shares take in part of that weight.", "The remaining notes are on the crystal's structure and ground state.", "In our tests on oxides, the gap in r²SCAN with a U missed measured ones by 0.5 eV on average, and was about as often too wide as too narrow.", "r²SCAN+U can choose the wrong magnetic order, or give one to a crystal that really has none.", "With a U, an order of the d orbitals can distort a crystal far more than it really does."], "caution": "The crystal's structure or ground state is in some doubt; see the notes after the results.", "structure": {"cell": {"a": 9.672, "b": 5.593, "c": 5.794, "beta": 123.2}, "sites": [["Mg", "2a", 0, 0, 0], ["Co", "2c", 0, 0, 0.5], ["Co", "2d", 0, 0.5, 0.5], ["Co", "4f", 0.25, 0.25, 0.5], ["O", "4i", 0.2331, 0, 0.6928], ["O", "4i", 0.2616, 0, 0.2931], ["O", "8j", 0.0201, 0.2455, 0.295]], "relaxed_in": "r²SCAN+U (U = 2.3 eV on Co)", "starting_structure": "a calculated one from the Alexandria database"}, "values": {"filled_shells": {"Co 3d": {"electrons_per_atom": 7.0, "centre_eV": -2.95, "lower_mark_eV": -6.0, "upper_mark_eV": -0.6}, "O 2p": {"electrons_per_atom": 4.9, "centre_eV": -3.33, "lower_mark_eV": -5.9, "upper_mark_eV": -0.9}}, "shares_within_0.3_eV_of_the_valence_band_top_percent": {"Co 3d": 56, "O 2p": 43, "the rest": 1}, "shares_within_0.3_eV_of_the_conduction_band_bottom_percent": {"Co 3d": 82, "O 2p": 17, "the rest": 2}, "shares_of_the_highest_filled_state_percent": {"Co 3d": 53, "O 2p": 46, "the rest": 1}, "shares_of_the_lowest_empty_state_percent": {"Co 3d": 88, "O 2p": 10, "the rest": 2}}, "ground_state": {"method": "r²SCAN+U", "program": "our DFT code", "energy_above_hull_meV_per_atom": 97, "magnetic_order": "antiferromagnetic"}, "notes_on_the_results": {"notes": ["The remaining notes are on the crystal's structure and ground state.", "The crystal's structure is within 0.1 Å of space group R-3m.", "The crystal's relaxation began in space group R-3m with 13 atoms in the primitive cell, and didn't keep that symmetry.", "The electrons with a U may settle in several states, and this is the lowest that a search found in this cell."]}, "run_times": {"this_property": ["Our DFT code, r²SCAN+U single point with density of states (26 atoms, 108 k-points, 864-point k-mesh for the density of states, spin-polarised): 9.6 min on 32 vCPUs (AMD EPYC)."]}}